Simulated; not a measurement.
{"formula": "Hf3Pt12Au", "space_group": "P4/mmm", "property": "electric field gradients and quadrupole couplings", "method": {"name": "r²SCAN", "program": "dft", "known_error": "In our tests on 74 crystals, 83 quadrupole couplings of various elements lay typically 10% from the measured ones, and within 25% four times in five, though small ones can be far off."}, "notes": ["Spin–orbit coupling is left out, which can move the gradients at and beside Hf, Pt and Au. In our tests it moved some heavy elements' by next to nothing, and Bi's in Bi₂Se₃ by over half."], "caution": "Some of these results are doubtful; see the notes after them.", "structure": {"cell": {"a": 3.997, "c": 16.051}, "sites": [["Hf", "1a", 0, 0, 0], ["Hf", "2g", 0, 0, 0.254], ["Pt", "1c", 0.5, 0.5, 0], ["Pt", "1d", 0.5, 0.5, 0.5], ["Pt", "2h", 0.5, 0.5, 0.2479], ["Pt", "4i", 0, 0.5, 0.1241], ["Pt", "4i", 0, 0.5, 0.3714], ["Au", "1b", 0, 0, 0.5]], "relaxed_in": "r²SCAN", "starting_structure": "a guess, made by putting other elements into another crystal's structure, and relaxing or resizing it with learned potentials"}, "values": {"sites": null}, "ground_state": {"method": "r²SCAN", "program": "dft", "energy_above_hull_meV_per_atom": 6, "magnetic_order": "none"}, "notes_on_the_results": {"notes": ["The gradients are for atoms at rest. Vzz is the tensor's principal value of largest size, in 10²¹ V/m², and η its asymmetry. C_Q is the size of eQVzz/h, for ¹⁹⁷Au, which has spin 3/2 and Q = +547 mb (Stone, IAEA, INDC(NDS)-0833, 2021). A site's number counts its element's sites in the structure's order. None is given as a value, since a gradient at Au didn't settle.", "The gradient at Au didn't settle, since its Vzz of about +4.72 changes by 1.32 on a coarser mesh of k-points.", "Vzz at other sites: Hf1 −0.46, Hf2 −1.22, Pt1 −9.26, Pt2 +3.22, Pt3 −11.7, Pt4 −9.96, Pt5 −5.95. Vzz at Pt2 is unsure, since it changes much with the k-points.", "At another element's site that isn't called unsure, a coarser mesh of k-points may change the gradient by up to a quarter, or by 0.04 × 10²¹ V/m² where it is small."]}, "run_times": {"this_property": ["r²SCAN single point with electric field gradients (16 atoms, 726 k-points, 800 eV cutoff): 89 s on 16 vCPUs (Intel Xeon).", "r²SCAN single point with electric field gradients (16 atoms, 324 k-points, 800 eV cutoff): 4.7 min on 4 vCPUs (Intel Xeon).", "Together these used 43 vCPU-minutes."]}}